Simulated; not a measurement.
{"formula": "Zr3Cu4Ge2", "space_group": "P-62m", "property": "vacancy", "of": {"defect": "Zr vacancy", "charge": 0}, "method": {"name": "r²SCAN supercell, relaxed in a fixed cell", "program": "dft", "known_error": "In 25 pure metals the vacancy's energy was 0.3 eV from the measured one on average and up to 1.1 eV off; no alloy or metallic compound was checked, and of magnetic compounds only two oxides, whose O vacancies were 0.3 and 0.9 eV too high."}, "notes": ["It is in a supercell of 54 atoms that repeats every 10.3 Å.", "In the compound the chemical potential of Zr is at most its element's, and wherever it is lower, the vacancy costs less by as much."], "structure": {"cell": {"a": 6.404, "c": 4.007}, "sites": [["Zr", "3f", 0.4081, 0, 0], ["Cu", "1a", 0, 0, 0], ["Cu", "3g", 0.7615, 0, 0.5], ["Ge", "2d", "1/3", "2/3", 0.5]], "relaxed_in": "r²SCAN", "starting_structure": "a calculated one from the Materials Project"}, "values": {"formation_energy_with_its_atom_put_in_its_element_eV": 3.09, "the_same_with_no_atom_moved_eV": 3.39, "element_as": "ω-Zr (space group P6/mmm, lower in r²SCAN than its usual form)", "change_of_net_moment_muB": 0.0}, "ground_state": {"method": "r²SCAN", "program": "dft", "energy_above_hull_meV_per_atom": 0, "magnetic_order": "none"}, "notes_on_the_results": {"notes": ["Relaxing moves the nearest atoms: 7 Cu by between 0.34 Å inwards and 0.05 Å outwards; 4 Ge by 0.09 Å inwards.", "A learned potential (PET-OMat) gave DFT its first guess, and found no other low minimum by pushing the atoms around this vacancy. From the undistorted crystal, DFT reached the same energy."]}, "run_times": {"this_property": ["The learned potential PET-OMat, relaxations of a supercell with a vacancy (53 atoms, 1 defect position): 26 s on 16 vCPUs (Intel Xeon).", "r²SCAN relaxation in a fixed cell, 3 runs (3×3×3 k-mesh): from 46 s (54 atoms, 4 steps) to 56 s (53 atoms, 4 steps) on 16 vCPUs (AMD EPYC), summing to 2.6 min.", "r²SCAN single point, 6 runs (53 atoms): from 46 s (3×3×3 k-mesh) to 3.2 min (243 k-points) on 16 vCPUs (AMD EPYC), summing to 11 min.", "r²SCAN single point, 2 runs (9 atoms): 12 s (162 k-points) and 29 s (1,458 k-points) on 4 vCPUs (AMD EPYC).", "Together these used 3.7 vCPU-hours.", "Its runs, timed or not, include those on the perfect crystal, but not any shared ones behind its element's energy."]}}